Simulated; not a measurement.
{"formula": "SrCaLa2Ni", "space_group": "P4/mmm", "property": "orbital make-up of the electronic states", "method": {"name": "r²SCAN, with Löwdin's projections of the states", "program": "our DFT code", "known_error": "In our tests on 61 crystals, our DFT code and VASP agreed within 0.05 eV on a centre and 1 point on a share nine times in ten, but another choice of orbitals often changes a share by 10 to 60% of itself, and typically moves a centre by 0.1 eV, or by 0.3 for an early metal's d and 0.7 for a metal's p."}, "notes": ["Our DFT code projects the states on free atoms' orbitals, made orthogonal by Löwdin's method, and our own script averages over energy, so counts and shares are approximate.", "A shell's centre is the mean energy of the middle 80% of its filled states, over all its element's atoms, and its marks are the means around their 10% and 90% points. Its count includes its share of the bonds, so a formally empty shell has one too.", "Energies are from the Fermi level, and states are counted down to −12 eV, or −17 for La 5d. A shell may have gaps between its marks, so its centre is a mean and needn't be a level. Weight in a distant band can pull a mark far out, and the centre too.", "Densities of states are of both spins, and are converged to about 5%, except beside narrow peaks and in dips. Those at the Fermi level are averaged over about 0.1 eV, so beside a steep edge they take in its tail.", "The rest of the states lies in shells that aren't named, such as most elements' outer s, or in no orbital, as between the atoms. Most metals' empty p shells aren't projected on, so their neighbours' counts and shares take in part of that weight.", "The empty d shells of Sr and Ca are projected on for the shares, and not for the counts.", "The d shells of Sr, Ca and La are wide enough to take in part of the neighbours' states, so their weight in the filled states and at the Fermi level can be too high.", "The f shell of La is empty in the free atom, so its count is mixed in from other states, and its weight in the filled states and at the Fermi level depends much on the projection."], "values": {"filled_shells": {"La 5d": {"electrons_per_atom": 2.5, "centre_eV": -1.33, "lower_mark_eV": -2.8, "upper_mark_eV": -0.2}, "La 4f": {"electrons_per_atom": 0.1, "centre_eV": -1.43, "lower_mark_eV": -2.5, "upper_mark_eV": -0.2}, "Ni 3d": {"electrons_per_atom": 8.9, "centre_eV": -2.34, "lower_mark_eV": -2.7, "upper_mark_eV": -1.8}}, "states_at_the_fermi_level_per_eV_per_atom": 0.97, "mean_states_per_eV_per_atom_in_ranges_from_the_fermi_level": {"−1.5 to 0 eV": 0.8, "−0.3 to 0 eV": 0.77, "0 to 0.3 eV": 1.25, "0 to 1.5 eV": 1.63}, "shares_at_the_fermi_level_percent": {"La 5d": 55, "Sr 4d": 15, "Ca 3d": 8, "La 4f": 4, "Ni 3d": 4, "the rest": 14}, "states_at_the_fermi_level_per_eV_per_atom_of_its_element": {"Sr 4d": 0.74, "Ca 3d": 0.39, "La 5d": 1.32, "La 4f": 0.098, "Ni 3d": 0.18}}, "structure": {"cell": {"a": 5.542, "c": 5.985}, "sites": [["Sr", "1a", 0, 0, 0], ["Ca", "1c", 0.5, 0.5, 0], ["La", "2e", 0, 0.5, 0.5], ["Ni", "1d", 0.5, 0.5, 0.5]], "relaxed_in": "r²SCAN", "starting_structure": "a calculated one from the Alexandria database"}, "ground_state": {"method": "r²SCAN", "program": "our DFT code", "energy_above_hull_meV_per_atom": 78, "magnetic_order": "none"}, "notes_on_the_results": {"notes": ["Within 1.5 eV of the Fermi level the density of states, per eV and atom and averaged over about 0.1 eV, is highest (2.47) at +1.45 eV. Within 1.5 eV of the Fermi level it is lowest (0.44) at the lower end of that range."]}, "run_times": {"this_property": ["Our DFT code, r²SCAN single point with density of states, 2 runs (5 atoms, 294 k-points, 1,584-point k-mesh for the density of states): 65 to 66 s each on 4 vCPUs (Intel Xeon).", "Of these, the runs added for the analysis of the shells (methods run: r²SCAN) used 4.3 vCPU-minutes.", "Of these, the runs added for the analysis of the Fermi level (methods run: r²SCAN) used 4.4 vCPU-minutes.", "A calculation may also rest on runs that weren't added for it."]}}